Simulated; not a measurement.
{"formula": "YRuAl3", "space_group": "Pm-3m", "property": "Bader charges", "method": {"name": "r²SCAN, with Bader's analysis of the density", "program": "our DFT code", "known_error": "In our tests on over 100 crystals, our DFT code's and VASP's mean charges of an element differed by 0.01 e in the median, and by about 0.3 e at most, in perchlorates, where our DFT code's match a calculation with all the electrons."}, "notes": ["Sites are numbered by element in the order of the structure's list, and are given only where an element's atoms differ by 0.05 e or more.", "A Bader charge is not an oxidation state: in a salt it's usually smaller, and in an alloy it also counts how the atoms share the space.", "Our own script averages the atoms' charges, and gives any maximum of the density on a bond between two like atoms of a non-metal or metalloid to those atoms.", "Electrons between the atoms, as in an electride, count as an atom's unless the density has a maximum there."], "values": {"mean_charges_e": {"Y": 1.49, "Ru": -3.72, "Al": 0.74}, "charges_of_unlike_sites_e": {"Al1": -0.81, "Al2": 0.94}, "mean_basin_volumes_Å3": {"Y": 15.0, "Ru": 32.5, "Al": 13.4}}, "structure": {"cell": {"a": 6.411}, "sites": [["Y", "3c", 0, 0.5, 0.5], ["Ru", "3d", 0.5, 0, 0], ["Al", "1b", 0.5, 0.5, 0.5], ["Al", "8g", 0.2089, 0.2089, 0.2089]], "relaxed_in": "r²SCAN", "starting_structure": "a calculated one from the Alexandria database"}, "ground_state": {"method": "r²SCAN", "program": "our DFT code", "energy_above_hull_meV_per_atom": 67, "magnetic_order": "none"}, "run_times": {"this_property": ["Our DFT code, r²SCAN single point with Bader charges (15 atoms, 500 k-points): 57 s on 4 vCPUs (AMD EPYC)."]}}